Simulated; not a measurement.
{"formula": "Ag2InGaO4", "space_group": "P-3m1", "property": "lattice thermal conductivity", "of": {"temperature_K": 300}, "method": {"name": "the phonons' Boltzmann equation with three-phonon, four-phonon and isotope scattering, and wave-like tunnelling between branches, on forces from r²SCAN", "program": "The DFT code, phono3py 4.13 and FourPhonon 1.3, with our own scripts for the force constants", "known_error": "In our test of r²SCAN near 300 K on 44 crystals that are bonded in three dimensions, it lay typically 13% above single crystals' measured values and 50% above polycrystals', and one in ten was off by a factor of 2."}, "notes": ["In and Ga are ordered here on sites with like surroundings, over which a real sample may mix them at random. The conductivity is the ordered model's. Scattering by disorder is left out, so the disordered alloy's may be several times lower, above all where it mixes unlike masses.", "The conductivity is a mean over directions, for the perfect lattice as it is at 0 K, whether or not that survives to this temperature.", "The force constants were fitted to the forces in 108 randomly displaced supercells, with Born charges found by perturbation theory with r²SCAN.", "The strongest bonds set the cubic forces' share, which says little of a loosely held atom.", "The carriers' medians are weighted by the heat that each mode carries, and that of the free path needn't be the product of the other two. These medians follow whichever modes still carry the heat, so more scattering can raise them.", "Branches are counted from the lowest at each wavevector.", "The phonons' mesh has 1,445 wavevectors, and a listed mode's share of the heat is that of all its equivalent wavevectors together. The modes nearest Γ also stand for the longer waves that the mesh misses, so their shares, and those of the lowest frequencies, depend on the mesh.", "Tunnelling between branches is in the conductivity, and is left out of the shares of the heat and of the medians.", "The grains' walls are taken to scatter every phonon. The values by axis within one grain have the bulk crystal's tunnelling.", "An element's sites are numbered in the order in which the structure lists them.", "Wavevectors q are in the reciprocal axes of the conventional cell.", "The remaining notes are on the crystal's structure and ground state.", "r²SCAN puts Cu's and Ag's filled d levels too high, so such a compound's gap is typically 0.8 to 1.5 eV too narrow, and can close."], "values": {"conductivity_W_per_m_K": 13, "conductivity_by_axis_W_per_m_K": {"a": 11, "b": 11, "c": 17}, "isotopically_pure_conductivity_W_per_m_K": 13, "conductivity_in_100_nm_grains_W_per_m_K": 8.2, "conductivity_by_axis_within_one_100_nm_grain_W_per_m_K": {"a": 7.8, "b": 7.8, "c": 9.0}, "frequency_below_which_heat_is_carried_in_100_nm_grains_cm-1": {"50%": 106, "90%": 230}, "percent_of_heat_by_the_lowest_three_branches_in_100_nm_grains": 22, "lattice_thermal_diffusivity_mm2_per_s": 5.2, "isochoric_heat_capacity_MJ_per_m3_K": 2.53, "heat_carriers": {"median_free_path_nm": 44, "median_speed_km_per_s": 3.1, "median_lifetime_ps": 14, "percent_of_heat_capacity_that_carries_half_the_heat": 1.7}, "frequency_below_which_heat_is_carried_cm-1": {"50%": 76, "90%": 195}, "percent_of_heat_by_frequency_cm-1": {"0 to 50": 40, "50 to 100": 23, "100 to 150": 20, "150 to 200": 8, "200 to 250": 4, "250 to 300": 1, "over 300": 4}, "percent_of_heat_by_branch": {"1": 14, "2": 13, "3": 5, "4": 8, "5": 11, "6": 11, "7 to 24": 38}, "modes_that_carry_the_most_heat": [{"branch": 5, "at": "q = (0, 0, 1/5)", "equivalent_wavevectors": 2, "frequency_cm-1": 39, "speed_km_per_s": 7.2, "lifetime_ps": 150, "percent_of_heat": 4.6}, {"branch": 2, "at": "q = (1/17, 1/17, 1/5)", "equivalent_wavevectors": 12, "frequency_cm-1": 37, "speed_km_per_s": 4.4, "lifetime_ps": 53, "percent_of_heat": 3.3}, {"branch": 1, "at": "q = (1/17, 0, 0)", "equivalent_wavevectors": 6, "frequency_cm-1": 9, "speed_km_per_s": 1.4, "lifetime_ps": 480, "percent_of_heat": 2.5}, {"branch": 4, "at": "q = (1/17, 0, 1/5)", "equivalent_wavevectors": 6, "frequency_cm-1": 43, "speed_km_per_s": 5.1, "lifetime_ps": 48, "percent_of_heat": 2.4}, {"branch": 4, "at": "q = (0, 1/17, 1/5)", "equivalent_wavevectors": 6, "frequency_cm-1": 44, "speed_km_per_s": 4.7, "lifetime_ps": 47, "percent_of_heat": 2.1}, {"branch": 2, "at": "q = (2/17, 0, 1/5)", "equivalent_wavevectors": 6, "frequency_cm-1": 39, "speed_km_per_s": 4.6, "lifetime_ps": 42, "percent_of_heat": 1.3}, {"branch": 2, "at": "q = (0, 0, 1/5)", "equivalent_wavevectors": 2, "frequency_cm-1": 7, "speed_km_per_s": 1.3, "lifetime_ps": 1200, "percent_of_heat": 1.2}, {"branch": 1, "at": "q = (0, 0, 1/5)", "equivalent_wavevectors": 2, "frequency_cm-1": 7, "speed_km_per_s": 1.3, "lifetime_ps": 1200, "percent_of_heat": 1.2}], "heat_capacity_weighted_anharmonic_linewidth_percent_of_frequency": 2.4, "cubic_forces_at_classical_thermal_displacements_percent_of_harmonic": 19, "four_phonon_percent_of_heat_carrying_phonons_scattering": 15, "tunnelling_percent_of_conductivity": 2}, "structure": {"cell": {"a": 3.129, "c": 12.581}, "sites": [["Ag", "2d", "1/3", "2/3", 0.2575], ["In", "1a", 0, 0, 0], ["Ga", "1b", 0, 0, 0.5], ["O", "2d", "1/3", "2/3", 0.0915], ["O", "2d", "1/3", "2/3", 0.4242]], "relaxed_in": "r²SCAN", "starting_structure": "a calculated one from the Open Quantum Materials Database"}, "ground_state": {"method": "r²SCAN", "program": "dft", "energy_above_hull_meV_per_atom": 49, "magnetic_order": "none"}, "notes_on_the_results": {"notes": ["The conductivity would be 29% higher without four-phonon scattering, and 1% lower in the relaxation-time approximation.", "Our own correction for the longest sound waves, which phono3py's mesh samples poorly, gives 7% of the conductivity.", "Tunnelling isn't calculated again for the mean values without four-phonon scattering, with one isotope of each element and in grains, but is held at 0.30 W/(m K).", "By the fitted force constants, the lowest optical mode at Γ is 30 cm⁻¹, moving the atoms mostly perpendicular to c, with 41% of its kinetic energy on In, 32% on Ga and 25% on O (14% on O2 and 11% on O1); and the lowest mode of the waves that double the cell, at A, is 17 cm⁻¹, moving the atoms mostly perpendicular to c, with 57% of its kinetic energy on In, 28% on Ag and 16% on O (16% on O1). Under 40 cm⁻¹ the fit can be off by tens of cm⁻¹, and can hide a weak instability.", "A separate calculation of its harmonic spectrum, by frozen waves, found no imaginary mode at its own wavevectors."]}, "run_times": {"this_property": ["Drawing of randomly displaced supercells: 1 s on 4 vCPUs (AMD EPYC).", "r²SCAN single point, 70 runs: from 10 s (24 atoms, 18 k-points) to 32 s (40 atoms, 12 k-points) on 4 vCPUs (AMD EPYC), summing to 25 min.", "r²SCAN single point, 42 runs: from 9 s (32 atoms, 24 k-points) to 22 s (40 atoms, 24 k-points) on 16 vCPUs, summing to 11 min.", "r²SCAN DFPT permittivity and Born charges with their ground state (8 atoms, 225 k-points, further k-points of its own for the field's response): 25 s on 16 vCPUs (Intel Xeon).", "phono3py and FourPhonon, phonon Boltzmann transport with three-phonon scattering and randomly sampled four-phonon processes, after a fit of force constants to given forces (8 atoms, 1,445 three-phonon q-points): 6.9 min on 16 vCPUs (Intel Xeon).", "Together these used 6.5 vCPU-hours."]}}